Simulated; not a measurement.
{"formula": "BaSeO4", "space_group": "I4_1/a", "property": "spin–orbit splittings at the band edges", "method": {"name": "r²SCAN with spin–orbit coupling", "program": "dft", "known_error": "In our tests on 11 semiconductors with no atom heavier than tellurium, r²SCAN's split-off energies were typically 5% under the measured ones (in Carrier and Wei, arXiv:cond-mat/0403409), while its gaps are usually too narrow, and its spin splittings have had only one test against measurement (Sakano et al., arXiv:1205.3005)."}, "notes": ["The bands, and so the gap, were made self-consistent with spin–orbit coupling, with no atom moved.", "The crystal has an inversion, which with time reversal keeps every level twofold, so no band's spins are split.", "Coordinates of k are in the reciprocal axes of the conventional cell.", "The remaining notes are on the crystal's structure and ground state.", "The gap in r²SCAN is typically 20 to 30% too narrow, by our tests."], "values": {"r²SCAN_gap_without_the_coupling_eV": 4.71, "r²SCAN_gap_with_the_coupling_eV": 4.71, "valence_top_at": "near k = (0.29, 0.1, 0.02)", "conduction_bottom_at": "Γ", "valence_spin_splitting_meV": 0, "valence_spin_splitting_coefficient_α_eV_Å": 0, "conduction_spin_splitting_meV": 0, "conduction_spin_splitting_coefficient_α_eV_Å": 0}, "structure": {"origin_choice": 2, "cell": {"a": 5.418, "c": 12.989}, "sites": [["Ba", "4a", 0, 0.25, 0.125], ["Se", "4b", 0, 0.25, 0.625], ["O", "16f", 0.0879, 0.0135, 0.6956]], "relaxed_in": "r²SCAN", "starting_structure": "a calculated one from the Open Quantum Materials Database"}, "ground_state": {"method": "r²SCAN", "program": "dft", "energy_above_hull_meV_per_atom": 23, "magnetic_order": "none"}, "notes_on_the_results": {"notes": ["Without the coupling, neither edge is a threefold level that lies clear of the other bands, so no split-off energy is given.", "The remaining notes are on the crystal's structure and ground state.", "The crystal lies 23 meV per atom above another structure of this formula, a measured one (COD 8102886) in space group Pnma."]}, "run_times": {"this_property": ["r²SCAN+SOC single point with band energies (12 atoms, 75 k-points, with a search for the band edges over many further k-points): 11 s on 16 vCPUs (AMD EPYC)."]}}